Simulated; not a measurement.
{"subject": "Diffusion of one Nb adatom on Mo(211)", "series": ["Adatoms on Mo(211), in which the adatom changes", "Nb adatoms on metals' bcc (211) faces, in which the substrate's metal changes"], "substrate": "The cell has Mo₈₄ and one adatom, in 10.89 × 13.34 Å at 90°, and is 23.2 Å high. It was cut from the bcc crystal (a = 3.143 Å in r²SCAN+rVV10), with close-packed rows along x, and its lowest 36 atoms are held. The clean slab was relaxed in each semilocal method, also from one random shake, which found nothing lower by over 0.02 eV. No other reconstruction was tried, whatever the real face does.", "method": {"r²SCAN+rVV10": "Plane-wave PAW in the DFT code, with a cutoff of 450 eV (the middle of a smooth one), 3 × 3 k-points centred on Γ, Gaussian smearing of 0.15 eV extrapolated to zero, and a dipole correction. Sites and saddles were run without spin, unless a test of each found a lower magnetic state. Each site and saddle is converged to 0.03 eV/Å on DFT's own forces, and each saddle's DFT curvature along its path is negative or nearly zero, unless a doubt says otherwise. Forces had an SCF tolerance of 1e-6 eV an atom, which is looser than the default. Each energy had the default, and the program's search for lower electronic states. In a magnetic slab that search keeps the order of the slab's moments.", "PBEsol": "Converged in the same way at its own lattice constant (-0.4%), with a cutoff of 420 eV. Its points began at r²SCAN+rVV10's, and it had no search of its own for other sites or paths.", "RPBE": "Converged in the same way at its own lattice constant (+1.0%), with a cutoff of 420 eV. Its points began at r²SCAN+rVV10's, and it had no search of its own for other sites or paths.", "search": "The learned potential PET-MAD-S v1.6.0 and then PET-OMAD-S v1.0.0, corrected to this case's 21 r²SCAN+rVV10 points, proposed the structures. From 9 unlike places it found 1 site and traced 2 paths between sites, and 4 exchanges with one surface atom, of which DFT followed the lowest if it came within about 0.6 eV of the hops. Every energy here is DFT's, but which sites a saddle joins, and the stability of each point in other directions, rest on that corrected potential.", "left_out": "The energies have no zero-point or thermal part, and no spin–orbit coupling. The cell is neutral, and the surface has no defects but those named."}, "known_errors": ["Against 87 measured barriers on flat faces, mostly of metals, r²SCAN+rVV10's median error is 26% (0.08 eV), more often too high than too low, which misses our mark of 20%. Between cases that share an adatom or a substrate and differ by over 0.1 eV, it has the right order in 169 of 186 pairs, with a mean error of 47% of the mean difference. The measurements have errors too, and those of different laboratories sometimes differ severalfold. On the 67 that all three have, the median errors are 25% in r²SCAN+rVV10, 26% in PBEsol and 19% in RPBE.", "Against 26 measured adsorption energies of metal atoms, nearly all on metals, r²SCAN+rVV10's median error is 26% (0.53 eV; always guessing the measured median gives 15%), and it binds too strongly in 21. That misses our mark of 10%.", "A harder search from other starts, begun on another potential, was made for 24 random cases of this sort. It changed none of 31 barriers by over 0.03 eV, and 2 more had a value in only one of the searches. Rearranged structures are only met by chance, and it met one over 0.1 eV below the usual search's lowest in 1 of those cases. In one its lowest site was 1.6 eV (20%) higher.", "In 15 random cases on flat metals, two more layers with a finer k-mesh and more vacuum changed barriers by a mean of 0.01 eV (2% of their mean size) and at most 0.03 eV, and adsorption energies by a mean of 0.04 eV (1% or less of their mean size) and at most 0.14 eV. In 1 case the larger cell gave no barrier. In one more the two cells' lowest sites were unlike structures, 2.8 eV apart.", "In 11 random cases on flat metals, a wider cell changed barriers by a mean of 0.01 eV (3% of their mean size) and at most 0.07 eV, and adsorption energies by a mean of 0.04 eV (1% of their mean size) and at most 0.11 eV. In one more the two cells' lowest sites were unlike structures, 1.1 eV apart."], "meanings": "An adsorption energy is from the clean slab and the free atom, and is negative where the atom binds. A barrier for hopping is the highest saddle on the lowest route that was found from the adatom's lowest site to a copy of it, less that site's energy. A structure counts as rearranged, and not as a site, if an atom of the slab has left its place, or if the adatom lies over 2 Å below where it would touch the slab from above (by covalent radii). In an exchange the adatom takes a surface atom's place, and that atom becomes the adatom. Its barrier also counts from the lowest site.", "doubts": ["Some of these results are doubtful; see the notes after them."], "energies_eV": {"barrier for hopping, in the easiest direction": {"r²SCAN+rVV10": 0.501, "PBEsol": 0.515, "RPBE": 0.493}, "barrier for hopping, in any other direction": {"r²SCAN+rVV10": 2.486, "PBEsol": 2.513, "RPBE": 2.286}, "barrier for exchange with a surface atom": {"r²SCAN+rVV10": 1.321, "PBEsol": 1.248, "RPBE": 1.153}, "adsorption energy": {"r²SCAN+rVV10": -6.401, "PBEsol": -7.333, "RPBE": -6.048}}, "agreement_between_methods": ["The barrier for hopping spans 0.022 eV among these 3 methods, or 4% of their mean size.", "The adsorption energy spans 1.285 eV among these 3 methods, or 19% of their mean size.", "Of the easiest hop and exchange, the easiest hop is lower in r²SCAN+rVV10, PBEsol and RPBE.", "They agree on the sign of each energy that more than one of them gives."], "rates_per_second": {"about": "At 25, 100, 250 and 400 °C, for crossing one copy of that saddle from the site that its barrier counts from, by transition-state theory with no tunnelling or recrossing. Every method takes r²SCAN+rVV10's prefactors, which treat the adatom alone, on a held slab, as a quantum harmonic oscillator. The prefactors haven't been checked against measurements, and an error of 0.1 eV in a barrier changes a rate 49-fold at 25 °C and 5.6-fold at 400 °C.", "hopping, in the easiest direction": {"prefactor": "2.7e12, 2.7e12, 2.7e12, 2.7e12 (from vibrations of 2.4, 3.4 and 6.0 THz at the site, and 2.9 and 6.3 THz across the saddle)", "r²SCAN+rVV10": "9.1e3, 4.6e5, 4.0e7, 4.7e8", "PBEsol": "5.3e3, 3.0e5, 2.9e7, 3.7e8", "RPBE": "1.2e4, 5.9e5, 4.8e7, 5.4e8", "fastest_over_slowest": "2.4, 2, 1.6, 1.5"}, "hopping, in any other direction": {"prefactor": "3.0e12, 3.0e12, 3.0e12, 3.0e12 (from vibrations of 2.4, 3.4 and 6.0 THz at the site, and 2.9 and 5.8 THz across the saddle)", "r²SCAN+rVV10": "2.8e-30, 7.9e-22, 3.3e-12, 7.2e-7", "PBEsol": "9.9e-31, 3.4e-22, 1.8e-12, 4.5e-7", "RPBE": "6.8e-27, 4.0e-19, 2.8e-10, 2.3e-5", "fastest_over_slowest": "6.9e3, 1.2e3, 1.5e2, 50"}, "exchange with a surface atom": {"prefactor": "2.7e12, 2.7e12, 2.7e12, 2.7e12 (assumed to be that for hopping in the easiest direction, so these rates may be tenfold off or more)", "r²SCAN+rVV10": "1.3e-10, 3.9e-6, 5.0e-1, 3.4e2", "PBEsol": "2.2e-9, 3.7e-5, 2.5e0, 1.2e3", "RPBE": "8.7e-8, 7.2e-4, 2.1e1, 6.2e3", "fastest_over_slowest": "6.9e2, 1.9e2, 42, 18"}}, "routes_in_r²SCAN+rVV10": {"barrier for hopping, in the easiest direction": "The route runs along the close-packed rows. On the corrected potential the route has 1 move, of 2.7 Å, and advances by (-2.7, 0.0) Å.", "barrier for hopping, in any other direction": "The route runs across the close-packed rows. On the corrected potential the route has 1 move, of 4.5 Å, and advances by (0.0, -4.5) Å.", "barrier for exchange with a surface atom": "On the corrected potential the Mo atom that is pushed out ends 5.3 Å from where the adatom was, across the close-packed rows."}, "sites_and_saddles_in_r²SCAN+rVV10": {"lowest site": {"nearest_neighbours_A": "1 Mo at 2.49, 2 Mo at 2.65, 1 Mo at 2.94", "height_over_the_clean_slab's_outermost_atom_A": 1.19, "most_displaced_atom_of_the_slab": "Mo, by 0.07 Å", "adatom's_Bader_charge_e": 0.29, "adatom's_Hirshfeld_moment_muB": 0.01, "cell's_moment_muB": 0.38, "change_in_the_work_function_eV": -0.15, "atoms_around_the_adatom_A": "Nb 0.00 0.00 0.00; Mo 0.87 0.00 -2.34; Mo -0.94 -2.20 -1.14; Mo -0.94 2.20 -1.14; Mo -1.90 0.00 -2.25; Mo 1.77 -2.21 -1.16; Mo 1.77 2.21 -1.16; Mo -0.11 -2.23 -3.56; Mo -0.11 2.23 -3.56"}, "saddle of the hop in the easiest direction": {"energy_over_the_lowest_site_eV": 0.501, "nearest_neighbours_A": "1 Mo at 2.41, 1 Mo at 2.63, 1 Mo at 2.64", "height_over_the_clean_slab's_outermost_atom_A": 1.12, "most_displaced_atom_of_the_slab": "Mo, by 0.18 Å", "adatom's_Bader_charge_e": 0.32, "adatom's_Hirshfeld_moment_muB": 0.07, "cell's_moment_muB": 0.61, "change_in_the_work_function_eV": -0.07, "adatom's_rough_share_of_the_motion_along_the_path": 0.95, "atoms_around_the_adatom_A": "Nb 0.00 0.00 0.00; Mo -0.24 0.00 -2.40; Mo 0.71 2.31 -1.06; Mo 0.71 -2.31 -1.06; Mo -1.99 2.21 -1.10; Mo -1.99 -2.21 -1.10; Mo 2.46 0.00 -2.14; Mo -2.95 0.00 -2.16; Mo 3.38 2.23 -1.09; Mo 3.38 -2.23 -1.09"}, "saddle of the hop in another direction": {"energy_over_the_lowest_site_eV": 2.486, "nearest_neighbours_A": "1 Mo at 2.31, 1 Mo at 2.35", "height_over_the_clean_slab's_outermost_atom_A": 1.8, "most_displaced_atom_of_the_slab": "Mo, by 0.12 Å", "adatom's_Bader_charge_e": 0.28, "adatom's_Hirshfeld_moment_muB": 0.08, "cell's_moment_muB": 0.74, "change_in_the_work_function_eV": -0.23, "adatom's_rough_share_of_the_motion_along_the_path": 0.94, "atoms_around_the_adatom_A": "Nb 0.00 0.00 0.00; Mo 1.42 0.00 -1.82; Mo -1.52 0.00 -1.79; Mo 0.33 -2.23 -2.85; Mo 0.33 2.23 -2.85; Mo -0.54 0.00 -4.18"}, "saddle of the exchange": {"energy_over_the_lowest_site_eV": 1.321, "nearest_neighbours_A": "1 Mo at 2.29, 1 Mo at 2.56", "height_over_the_clean_slab's_outermost_atom_A": 0.84, "most_displaced_atom_of_the_slab": "Mo, by 1.41 Å, with its neighbours 1 Nb at 2.29, 1 Mo at 2.47 Å", "adatom's_Bader_charge_e": 0.35, "adatom's_Hirshfeld_moment_muB": 0.0, "cell's_moment_muB": 0.5, "change_in_the_work_function_eV": -0.2, "adatom's_rough_share_of_the_motion_along_the_path": 0.39, "atoms_around_the_adatom_A": "Nb 0.00 0.00 0.00; Mo 0.03 -2.29 -0.07; Mo -1.11 1.18 -1.98; Mo 1.71 1.10 -1.95; Mo 2.58 -1.11 -0.84; Mo -2.64 -1.12 -0.89; Mo 0.67 -1.11 -3.08; Mo -0.09 3.30 -0.84; Mo -1.99 -1.11 -3.24; Mo -1.10 -3.38 -1.98"}, "end of the exchange": {"nearest_neighbours_A": "1 Mo at 2.67, 1 Mo at 2.72, 1 Mo at 2.73, 1 Mo at 2.74, 1 Mo at 2.77, 1 Mo at 3.02, 1 Mo at 3.11, 1 Mo at 3.12, 1 Mo at 3.14", "height_over_the_clean_slab's_outermost_atom_A": 0.16, "most_displaced_atom_of_the_slab": "Mo, by 3.08 Å, with its neighbours 1 Mo at 2.39, 1 Mo at 2.57, 1 Mo at 2.62 Å", "place": "in the place of the atom that it pushed out", "adatom's_Bader_charge_e": 0.52, "adatom's_Hirshfeld_moment_muB": -0.01, "cell's_moment_muB": 0.12, "change_in_the_work_function_eV": -0.08, "atoms_around_the_adatom_A": "Nb 0.00 0.00 0.00; Mo 0.85 -0.01 -2.53; Mo -2.72 -0.06 -0.11; Mo -0.94 2.23 -1.26; Mo -0.91 -2.24 -1.30; Mo 2.76 0.01 -0.17; Mo -1.77 -2.26 0.93; Mo 1.79 2.21 -1.25; Mo 1.81 -2.22 -1.25; Mo -1.87 0.00 -2.52"}}, "clean_surface": {"work_function_eV": {"r²SCAN+rVV10": 4.17, "PBEsol": 4.17, "RPBE": 3.91}, "top_layer's_d_band_centre_from_the_Fermi_level_eV": {"r²SCAN+rVV10": {"Mo": -0.21}}, "largest_Hirshfeld_moment_of_an_atom_muB": {"r²SCAN+rVV10": 0.22, "PBEsol": 0.0, "RPBE": 0.0}}, "free_atom": {"moment_muB": {"r²SCAN+rVV10": 5.0, "PBEsol": 5.0, "RPBE": 5.0}, "has_fractional_occupations_in": ["PBEsol"]}, "notes_on_the_results": {"doubts": ["For the saddle of the hop in another direction, the program warned in r²SCAN+rVV10 that it couldn't confirm the electronic state as the lowest.", "The clean slab is magnetic in r²SCAN+rVV10 (up to 0.22 μB on an atom), but not in PBEsol and RPBE. That magnetism may be an error of the functional, which its values then carry."]}, "run_times": ["r²SCAN+rVV10 relaxation of a bulk metal in the DFT code (1 atoms): 9 s on 8 vCPUs (AMD EPYC).", "r²SCAN+rVV10 relaxation of a clean slab (84 atoms): 2,131 s on 16 vCPUs (AMD EPYC).", "search for sites and paths on the learned potential PET-MAD-S v1.6.0 (85 atoms): 287 s on 8 vCPUs (AMD EPYC).", "r²SCAN+rVV10 single points that steer the search in the DFT code, 5 runs (85 atoms): 14 to 83 s each on one H100.", "search for sites and paths on the learned potential PET-OMAD-S v1.0.0, corrected to the DFT points so far, 3 runs (85 atoms): 160 to 246 s each on 8 vCPUs (AMD EPYC, Intel Xeon).", "r²SCAN+rVV10 points that settle a minimum, and its search for lower states, in the DFT code, 2 runs (85 atoms): 97 to 162 s each on one H100.", "r²SCAN+rVV10 points that settle a saddle, and its search for lower states, in the DFT code, 3 runs (85 atoms): 152 to 288 s each on one H100.", "r²SCAN+rVV10 single point of a clean slab, with the search for lower states, in the DFT code (84 atoms): 2,612 s on 16 vCPUs (AMD EPYC).", "r²SCAN+rVV10 states of a free atom in the DFT code (1 atoms): 89 s on 8 vCPUs (AMD EPYC).", "r²SCAN+rVV10 single points for the adatom's vibrations in the DFT code, 3 runs (85 atoms): 63 to 72 s each on one H100.", "PBEsol relaxation of a bulk metal in the DFT code (1 atoms): 7 s on 8 vCPUs (AMD EPYC).", "PBEsol relaxation of a clean slab, 2 runs (84 atoms): 53 to 301 s each on 16 vCPUs (AMD EPYC).", "PBEsol single point of a clean slab, with the search for lower states, in the DFT code (84 atoms): 290 s on 16 vCPUs (AMD EPYC).", "PBEsol states of a free atom in the DFT code (1 atoms): 28 s on 8 vCPUs (AMD EPYC).", "PBEsol points that settle a minimum, and its search for lower states, in the DFT code (85 atoms): 35 s on one H100.", "PBEsol points that settle a saddle, and its search for lower states, in the DFT code, 3 runs (85 atoms): 32 to 48 s each on one H100.", "RPBE relaxation of a bulk metal in the DFT code (1 atoms): 7 s on 8 vCPUs (AMD EPYC).", "RPBE relaxation of a clean slab, 2 runs (84 atoms): 43 to 375 s each on 16 vCPUs (AMD EPYC).", "RPBE single point of a clean slab, with the search for lower states, in the DFT code (84 atoms): 322 s on 16 vCPUs (AMD EPYC).", "RPBE states of a free atom in the DFT code (1 atoms): 17 s on 8 vCPUs (AMD EPYC).", "RPBE points that settle a minimum, and its search for lower states, in the DFT code (85 atoms): 38 s on one H100.", "RPBE points that settle a saddle, and its search for lower states, in the DFT code, 3 runs (85 atoms): 39 to 45 s each on one H100."]}